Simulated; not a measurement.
{"formula": "Cs2Cu2F7", "space_group": "C2/m", "property": "a calculation that gave no result", "of": {"calculation": "magnetocrystalline anisotropy", "settings": {"functional": "r2SCAN", "self-consistent": false}}, "method": {"name": "magnetocrystalline anisotropy, for the crystal as relaxed in r²SCAN", "program": "dft"}, "notes": ["The remaining notes are on the crystal's structure and ground state.", "r²SCAN can choose the wrong magnetic order, or give one to a crystal that really has none."], "caution": "The crystal's structure or ground state is in some doubt; see the notes after the results.", "structure": {"cell": {"a": 6.357, "b": 13.409, "c": 4.837, "beta": 114.06}, "sites": [["Cs", "4g", 0, 0.1706, 0], ["Cu", "4i", 0.3252, 0, 0.6646], ["F", "2c", 0, 0, 0.5], ["F", "4i", 0.3547, 0, 0.177], ["F", "8j", 0.184, 0.3662, 0.3376]], "relaxed_in": "r²SCAN", "starting_structure": "a calculated one from the Alexandria database"}, "ground_state": {"method": "r²SCAN", "program": "dft", "energy_above_hull_meV_per_atom": 70, "magnetic_order": "antiferromagnetic", "kind_of_order_is_decided_in_this_method": false}, "notes_on_the_results": {"notes": ["The anisotropy is not settled, since second variation couldn't be solved, and self-consistent runs alone aren't made for an order of so low a symmetry. The finest k-mesh has 60 points, with a smearing of 0.05 eV.", "The remaining notes are on the crystal's structure and ground state.", "The magnetic order is undecided, since the lowest states are too close to rank with confidence.", "The gap depends on the order: in r²SCAN and on the same k-points, another state, with a net moment of 1.0 μB per formula unit, has a gap that is 0.18 eV narrower.", "Without a U, the gap in r²SCAN of a compound with moments on an open d shell can be several times too narrow."]}, "run_times": {"this_calculation": ["r²SCAN single point with force-theorem magnetic anisotropy, stopped by an error (22 atoms, 60 k-points, spin-polarised): 1.8 min on 16 vCPUs (Intel Xeon).", "r²SCAN single point (22 atoms, 60 k-points, spin-polarised): 40 s on 16 vCPUs (Intel Xeon).", "pymatgen, Ewald sums of magnetic dipoles: 1 s on 4 vCPUs (Intel Xeon).", "Together these used 40 vCPU-minutes."]}}